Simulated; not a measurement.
{"property": "hyperfine couplings of a paramagnetic defect, as ESR and ENDOR would see them", "host": "quartz-type GeO₂", "formula": "GeO2", "defect": "F on a site of O", "symbol": "F_O", "charge": 0, "spin_S": "1/2", "method": "Every coupling is calculated by DFT, and not measured, in the plane-wave PAW program VASP 6.6.1 (a patched build), with the tensors as in Szász, Hornos, Marsman and Gali (Phys. Rev. B 88, 075202). Each is under its method's name: the screened hybrid HSE06; DD-PBE0, an unscreened hybrid with a share of 1/ε∞ = 0.339 of exact exchange (with ε∞ from r²SCAN in our DFT code); the meta-GGA r²SCAN; or the GGA PBEsol. With less exact exchange a trapped carrier tends to spread further. The cell has 126 sites, on r²SCAN's lattice from our DFT code, with the Γ point alone, a cutoff of 400 eV and the PAW files F, Ge_d_GW and O. The starting structure and the spin came from an earlier search over sites, shapes and spins, in r²SCAN and HSE06 in our DFT code. HSE06 relaxed it at that spin, aiming at forces under 0.05 eV/Å. Each method was then made self-consistent at that one structure and spin, from HSE06's orbitals. The contact term includes VASP's perturbative term for the core's polarisation at F and O, which VASP finds with a GGA's potential in every method. It leaves out the frozen core's polarisation at Ge. The calculation is scalar-relativistic, with no spin–orbit coupling, and so has no g shift and no orbital term. It has no vibrations either. Nuclear spins, moments and abundances are from EasySpin's table, after Stone (IAEA INDC(NDS)-0658 and 0650).", "lab_check": "For nuclei other than transition-metal guests' own, the method passed its check against 73 measured couplings of 45 centres: HSE06's median error in a coupling's size was 7%, with 65 within 30%. DD-PBE0's was 7%, r²SCAN's 10% and PBEsol's 19%. HSE06's median error in 16 measured quadrupole couplings' sizes was 8%, and 58 of 71 centres had the point group of their source's model. Signs weren't checked, and many of the measured values were read from abstracts or from others' tables. Another 8 measured centres have no finished calculation.", "known_error": "In tests in HSE06 on a few centres, the largest coupling of the atom with the most spin changed by up to 7% in a cell twice as large (5 centres, in SiC, AlN, Si₃N₄ and HfO₂), by up to 3% with a higher cutoff and finer grids (9 centres), and by under 1% when relaxed further (10). In the first two of those tests, weaker couplings changed by up to 11% and 6%. All of those were at the Γ point. For five more centres in smaller cells of InGaZnO₄, In₂O₃ and ZnO, three of them at a mean-value point, the higher cutoff and finer grids changed none by over 4%. In narrower gaps the spin reaches further, and the errors are larger: for Se⁺ in Si, in PBEsol, 512 sites on a mesh changed the nearest Si's coupling by about 20%, and a weaker one by over a factor of two. Each PAW file was tested on a few small radicals or free ions, against all-electron X2C in PySCF in the same functional, with the coupling's operator by our own code. Each isotope below has VASP's error in a for the worst test with s-like spin, and for the worst with pure p or d spin, whose a comes from polarisation alone, where there was such a test. Those errors are percentages of the all-electron HSE06 value, and a positive one lies on the side away from zero. With p or d spin, much of r²SCAN's and PBEsol's difference from HSE06 in a is this error in the core's treatment, so b and the atoms' spins compare the functionals more fairly. The field gradients weren't tested in that way. Quadrupole couplings of B, Zn, Ga, Ge and In may be somewhat off. Searching 61 defects again, with three times the random moves, found a lower state at 7 of their 183 stable charges (4%).", "definitions": "Couplings are for H = S·A·I, with the state's whole spin S, and include the sign of the isotope's magnetic moment. The isotropic part a is the contact term. The axial part b is half of the dipolar principal value of largest size, so an axial tensor has a + 2b along its axis and a − b across it. At g = 2, 28.0 MHz splits a line by 1 mT. Vzz is the electric field gradient's principal value of largest size, and η is |Vxx − Vyy|/|Vzz|. In the methods other than HSE06, b and Vzz are from the principal values whose axes lie nearest to HSE06's. An atom's spin is the net spin, in electrons, of all the space that is nearer to it than to any other atom, so a vacancy's is shared among its neighbours. The parts by angular momentum are those within its PAW sphere, which misses much of a diffuse orbital and can take in some of a neighbour's. Places are in Å from the defect's middle. They and the axes are in the Cartesian frame of the primitive cell below. A small v is a vacancy.", "notes": ["In the search this charge was never the lowest, at any Fermi level in the gap, so it would be seen only out of equilibrium, as after light or irradiation."], "structure_in_HSE06": {"in_words": "One F lies 0.63 Å from a 2-fold site of O, with 1 Ge at 1.74 Å.", "atoms_as_element_x_y_z_spin": ["F 0.00 0.00 0.00 0.10", "Ge 0.30 -1.68 -0.31 0.00", "Ge -1.70 0.32 1.80 0.49"]}, "spin_on_all_atoms_by_element": {"HSE06": {"F": 0.1, "Ge": 0.51, "O": 0.39}, "DD-PBE0": {"F": 0.1, "Ge": 0.52, "O": 0.38}, "r²SCAN": {"F": 0.1, "Ge": 0.5, "O": 0.4}, "PBEsol": {"F": 0.1, "Ge": 0.46, "O": 0.44}}, "isotopes": {"¹⁹F": {"I": "1/2", "γ/2π_MHz/T": 40.078, "natural_abundance_percent": 100.0, "tests_on_radicals": {"with s-like spin": {"all_electron_a_in_HSE06_MHz": 999, "VASP's_error_percent": {"HSE06": -1, "r²SCAN": 7, "PBEsol": 0}}, "with pure p spin": {"all_electron_a_in_HSE06_MHz": 153, "VASP's_error_percent": {"HSE06": 32, "r²SCAN": 205, "PBEsol": 59}}, "VASP's_error_in_b_in_HSE06_percent": 1}}, "⁷³Ge": {"I": "9/2", "γ/2π_MHz/T": -1.49, "Q_barn": -0.19, "natural_abundance_percent": 7.73, "tests_on_radicals": {"with s-like spin": {"all_electron_a_in_HSE06_MHz": -209, "VASP's_error_percent": {"HSE06": -3, "r²SCAN": -4, "PBEsol": 0}}, "with pure p spin": {"all_electron_a_in_HSE06_MHz": -60.2, "VASP's_error_percent": {"HSE06": -12, "r²SCAN": -18, "PBEsol": 1}}, "VASP's_error_in_b_in_HSE06_percent": -1}}, "¹⁷O": {"I": "5/2", "γ/2π_MHz/T": -5.774, "Q_barn": -0.0256, "natural_abundance_percent": 0.038, "tests_on_radicals": {"with s-like spin": {"all_electron_a_in_HSE06_MHz": -275, "VASP's_error_percent": {"HSE06": 3, "r²SCAN": 15, "PBEsol": 6}}, "with pure p spin": {"all_electron_a_in_HSE06_MHz": -58.8, "VASP's_error_percent": {"HSE06": 5, "r²SCAN": 69, "PBEsol": 19}}, "VASP's_error_in_b_in_HSE06_percent": 2}}}, "about_the_shells": "No symmetry was imposed on the runs. The approximate point group has those of the crystal's operations that keep the nearby atoms within 0.07 Å (0.2 Å in a flexible network, if its bonds match), and the main spins and their couplings within 15%, in HSE06 or on a mesh if one was run. Spins and tensors are averaged over it, since the supercell and its k-point often have less symmetry than the defect. Where they split like nuclei by more than that, the group found is too low. A shell is the nuclei of one element that lie about as far from the defect's middle and whose principal values match within about 5% of the largest, by symmetry or by chance. Its values are their mean, and its place, neighbours and axis are those of one of them. Only the defect's own atoms, those with the most spin and the most strongly coupled are given, and none that lies nearly as close to the defect's image in the next cell. The values are for one frozen structure, whose spin can be gathered on fewer atoms than ESR finds. A real centre that hops or tunnels between like distortions shows their average, and one on another of the host's sites may differ.", "approximate_point_group": "C1", "shells": [{"nucleus": "¹⁹F", "count": 1, "role": "the defect's own", "place_Å": "0.00 0.00 0.00", "from_the_nearest_atom_with_the_most_spin_Å": 2.49, "neighbours": "1 Ge at 1.74 Å", "spin_on_each_atom": {"HSE06": 0.101, "DD-PBE0": 0.102, "r²SCAN": 0.098, "PBEsol": 0.097}, "spin_in_its_sphere_in_HSE06": {"s": 0.007, "p": 0.046}, "isotropic_a_MHz": {"HSE06": 716, "DD-PBE0": 736, "r²SCAN": 732, "PBEsol": 648}, "core's_part_of_a_in_HSE06_MHz": -62.2, "axial_b_MHz": {"HSE06": 109, "DD-PBE0": 110, "r²SCAN": 113, "PBEsol": 105}, "principal_values_in_HSE06_MHz": [935, 608, 607], "axis_of_b_in_HSE06": "0.72 0.17 -0.67"}, {"nucleus": "⁷³Ge", "count": 1, "role": "the one with the most spin in HSE06", "place_Å": "-1.70 0.32 1.80", "neighbours": "3 O at 1.77 to 1.78 Å", "spin_on_each_atom": {"HSE06": 0.491, "DD-PBE0": 0.505, "r²SCAN": 0.471, "PBEsol": 0.415}, "spin_in_its_sphere_in_HSE06": {"s": 0.21, "p": 0.158, "d": 0.007}, "isotropic_a_MHz": {"HSE06": -753, "DD-PBE0": -774, "r²SCAN": -728, "PBEsol": -655}, "axial_b_MHz": {"HSE06": -19.4, "DD-PBE0": -20.5, "r²SCAN": -18.3, "PBEsol": -15.1}, "principal_values_in_HSE06_MHz": [-792, -734, -733], "axis_of_b_in_HSE06": "-0.52 0.44 0.73", "quadrupole_coupling_eQVzz/h_MHz": {"HSE06": -10.6, "DD-PBE0": -10.6, "r²SCAN": -10.9, "PBEsol": -14.7}, "η_in_HSE06": 0.41}, {"nucleus": "¹⁷O", "count": 1, "place_Å": "-2.87 -0.82 2.49", "from_the_nearest_atom_with_the_most_spin_Å": 1.77, "neighbours": "2 Ge at 1.74 to 1.77 Å", "spin_on_each_atom": {"HSE06": 0.122, "DD-PBE0": 0.12, "r²SCAN": 0.123, "PBEsol": 0.124}, "spin_in_its_sphere_in_HSE06": {"s": 0.01, "p": 0.097}, "isotropic_a_MHz": {"HSE06": -84.0, "DD-PBE0": -85.7, "r²SCAN": -87.8, "PBEsol": -78.6}, "core's_part_of_a_in_HSE06_MHz": 15.8, "axial_b_MHz": {"HSE06": -20.4, "DD-PBE0": -20.3, "r²SCAN": -20.7, "PBEsol": -19.5}, "principal_values_in_HSE06_MHz": [-125, -64.0, -63.2], "axis_of_b_in_HSE06": "0.84 0.12 -0.53", "quadrupole_coupling_eQVzz/h_MHz": {"HSE06": -6.73, "DD-PBE0": -6.77, "r²SCAN": -6.49, "PBEsol": -6.52}, "η_in_HSE06": 0.73}, {"nucleus": "¹⁷O", "count": 1, "place_Å": "-0.67 0.79 3.17", "from_the_nearest_atom_with_the_most_spin_Å": 1.78, "neighbours": "2 Ge at 1.73 to 1.78 Å", "spin_on_each_atom": {"HSE06": 0.084, "DD-PBE0": 0.083, "r²SCAN": 0.085, "PBEsol": 0.087}, "spin_in_its_sphere_in_HSE06": {"s": 0.01, "p": 0.064}, "isotropic_a_MHz": {"HSE06": -86.4, "DD-PBE0": -87.1, "r²SCAN": -88.4, "PBEsol": -83.6}, "core's_part_of_a_in_HSE06_MHz": 9.61, "axial_b_MHz": {"HSE06": -13.8, "DD-PBE0": -13.8, "r²SCAN": -13.9, "PBEsol": -13.1}, "principal_values_in_HSE06_MHz": [-114, -73.0, -72.2], "axis_of_b_in_HSE06": "0.05 0.17 0.98", "quadrupole_coupling_eQVzz/h_MHz": {"HSE06": -7.54, "DD-PBE0": -7.56, "r²SCAN": -7.3, "PBEsol": -7.33}, "η_in_HSE06": 0.45}, {"nucleus": "¹⁷O", "count": 1, "place_Å": "-2.65 1.71 1.24", "from_the_nearest_atom_with_the_most_spin_Å": 1.78, "neighbours": "2 Ge at 1.74 to 1.78 Å", "spin_on_each_atom": {"HSE06": 0.113, "DD-PBE0": 0.112, "r²SCAN": 0.114, "PBEsol": 0.114}, "spin_in_its_sphere_in_HSE06": {"s": 0.007, "p": 0.093}, "isotropic_a_MHz": {"HSE06": -58.5, "DD-PBE0": -59.9, "r²SCAN": -62.4, "PBEsol": -55.4}, "core's_part_of_a_in_HSE06_MHz": 15.6, "axial_b_MHz": {"HSE06": -19.7, "DD-PBE0": -19.7, "r²SCAN": -19.9, "PBEsol": -18.6}, "principal_values_in_HSE06_MHz": [-97.9, -39.6, -38.2], "axis_of_b_in_HSE06": "-0.64 0.73 0.23", "quadrupole_coupling_eQVzz/h_MHz": {"HSE06": -7.01, "DD-PBE0": -7.05, "r²SCAN": -6.73, "PBEsol": -6.75}, "η_in_HSE06": 0.74}, {"nucleus": "¹⁷O", "count": 1, "place_Å": "0.00 -2.58 1.15", "from_the_nearest_atom_with_the_most_spin_Å": 3.42, "neighbours": "2 Ge at 1.73 to 1.76 Å", "spin_on_each_atom": {"HSE06": 0.014, "DD-PBE0": 0.014, "r²SCAN": 0.013, "PBEsol": 0.014}, "spin_in_its_sphere_in_HSE06": {"s": 0.002, "p": 0.002}, "isotropic_a_MHz": {"HSE06": -15.8, "DD-PBE0": -14.8, "r²SCAN": -17.9, "PBEsol": -21.2}, "core's_part_of_a_in_HSE06_MHz": 0.08, "axial_b_MHz": {"HSE06": -0.87, "DD-PBE0": -0.91, "r²SCAN": -0.88, "PBEsol": -0.67}, "principal_values_in_HSE06_MHz": [-17.5, -15.1, -14.8], "axis_of_b_in_HSE06": "-0.35 0.93 0.09", "quadrupole_coupling_eQVzz/h_MHz": {"HSE06": -7.7, "DD-PBE0": -7.74, "r²SCAN": -7.45, "PBEsol": -7.45}, "η_in_HSE06": 0.67}, {"nucleus": "¹⁷O", "count": 1, "place_Å": "-3.20 -1.36 -0.65", "from_the_nearest_atom_with_the_most_spin_Å": 3.33, "neighbours": "2 Ge at 1.75 Å", "spin_on_each_atom": {"HSE06": 0.012, "DD-PBE0": 0.012, "r²SCAN": 0.012, "PBEsol": 0.012}, "spin_in_its_sphere_in_HSE06": {"s": 0.001, "p": 0.002}, "isotropic_a_MHz": {"HSE06": -10.4, "DD-PBE0": -9.82, "r²SCAN": -12.4, "PBEsol": -13.6}, "core's_part_of_a_in_HSE06_MHz": 0.22, "axial_b_MHz": {"HSE06": -0.74, "DD-PBE0": -0.78, "r²SCAN": -0.77, "PBEsol": -0.53}, "principal_values_in_HSE06_MHz": [-11.9, -9.64, -9.61], "axis_of_b_in_HSE06": "0.62 0.42 0.66", "quadrupole_coupling_eQVzz/h_MHz": {"HSE06": -7.66, "DD-PBE0": -7.7, "r²SCAN": -7.4, "PBEsol": -7.41}, "η_in_HSE06": 0.61}, {"nucleus": "¹⁷O", "count": 1, "place_Å": "-3.25 -1.50 5.18", "from_the_nearest_atom_with_the_most_spin_Å": 4.14, "neighbours": "2 Ge at 1.73 to 1.74 Å", "spin_on_each_atom": {"HSE06": 0.006, "DD-PBE0": 0.006, "r²SCAN": 0.008, "PBEsol": 0.009}, "spin_in_its_sphere_in_HSE06": {"p": 0.005}, "isotropic_a_MHz": {"HSE06": -4.14, "DD-PBE0": -3.66, "r²SCAN": -5.6, "PBEsol": -6.91}, "core's_part_of_a_in_HSE06_MHz": 0.81, "axial_b_MHz": {"HSE06": -1.13, "DD-PBE0": -1.05, "r²SCAN": -1.32, "PBEsol": -1.43}, "principal_values_in_HSE06_MHz": [-6.41, -3.07, -2.95], "axis_of_b_in_HSE06": "0.06 -0.14 0.99", "quadrupole_coupling_eQVzz/h_MHz": {"HSE06": -7.19, "DD-PBE0": -7.22, "r²SCAN": -6.94, "PBEsol": -6.96}, "η_in_HSE06": 0.71}], "agreement_between_methods": {"about": "Each is against HSE06. The overlap is 1 − Σ|s − s′|/Σ(|s| + |s′|) over all atoms, and is 1 where their spins are the same. The counts and the mean are over the shells above that have a principal value of 5 MHz or more in HSE06, and the mean is of the changes' sizes, in the principal value whose axis lies nearest to that of HSE06's largest.", "DD-PBE0": {"overlap_of_the_atoms'_spins": 0.98, "shells_with_the_same_sign_of_a": "8 of 8", "same_strongest_shell": true, "mean_change_in_the_largest_principal_value_percent": 4}, "r²SCAN": {"overlap_of_the_atoms'_spins": 0.98, "shells_with_the_same_sign_of_a": "8 of 8", "same_strongest_shell": true, "mean_change_in_the_largest_principal_value_percent": 9}, "PBEsol": {"overlap_of_the_atoms'_spins": 0.92, "shells_with_the_same_sign_of_a": "8 of 8", "same_strongest_shell": true, "mean_change_in_the_largest_principal_value_percent": 18}}, "host_crystal": {"space_group": "P3_121", "primitive_cell_Å": ["4.9873 0.0000 0.0000", "-2.4936 4.3191 0.0000", "0.0000 0.0000 5.6746"], "supercell_matrix": [[0, 1, -2], [2, -1, 0], [-3, -2, 0]], "nearest_image_Å": 12.4}, "run_times": ["a rough start in PBEsol or PBEsol+U, an HSE06 relaxation, and the couplings in HSE06 and then in the three other methods, in VASP (126 atoms): 5,180 s on 16 vCPUs (Intel Xeon)."]}